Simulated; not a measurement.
{"pair": "He–F", "atomic_numbers": [2, 9], "series": ["Short-range repulsion between He and another atom", "Short-range repulsion between F and another atom"], "about": "The energy of two neutral atoms as they're pushed together, over that of the separate atoms in the same method. It sets how an ion scatters and slows in plasma etching, sputtering and implantation. Each value is that of the lowest electronic state found with the nuclei at rest. A real collision can be too fast to stay in that state, and can eject electrons, and in a solid the neighbours change the last few eV.", "method": "All-electron calculations in PySCF, spin-unrestricted, with scalar relativity (spin-free X2C), Gaussian nuclei, density fitting and no spin–orbit coupling. The basis is Dyall's uncontracted all-electron triple-zeta one, to which we added even-tempered diffuse functions, and d and f functions in its gaps. It has no counterpoise correction. Of the functionals, r²SCAN is the main one, and only ωB97M-V has a term for dispersion.", "search": "At each distance r²SCAN searched the spins and the numbers of filled σ, π, δ and φ orbitals, in the like double-zeta basis, with real orbitals and the symmetry C2v. It moved one electron at a time, tried the neighbouring distances' configurations and orbitals, and tried opposite spins on the two atoms. The other methods ranked up to twelve of its configurations within 2 eV of its lowest, in that basis. Its own lowest few and each of theirs were then run in the triple-zeta basis, where each method gives its lowest. They all start from r²SCAN's orbitals, so they can miss a state that it puts higher or lacks, as where Hartree–Fock would part the two spins further, or slide into another of the same symmetry. No solution's stability was tested, so one may be a saddle point, and too high. For each free atom, up to eight within 2 eV were run in every method. A d-block atom was also run from every high-spin filling of its s and d orbitals, and of their hybrids. Under about 100 eV, Hartree–Fock then made a like search of its own for the pair, and gives the lower of its two results. MP2 and CCSD(T) weren't run on that search's states.", "correlated_methods": "CCSD(T) is unrestricted MP2 in the triple-zeta basis, plus the difference between CCSD(T) and MP2 in the double-zeta one, without its highest empty orbitals. For the pair it's the lowest over the configurations that are lowest in r²SCAN, ωB97M-V or MP2. A run with an amplitude over 0.6 has broken down, and isn't counted, for the pair or for an atom. CCSD(T) also needs the same Hartree–Fock determinant in both bases. So under 100 eV it isn't given where a jump in the difference between their MP2 correlation energies suggests otherwise, as at about 0.2% of points. MP2 and CCSD(T) correlate all 11 electrons.", "formulas": "ZBL, Kr–C and Molière aren't calculations of this pair. They're the general screened Coulomb formulas that simulators of sputtering and implantation use, with the last two on Firsov's screening length, as in SDTrimSP's manual (Mutzke et al., report IPP 2019-02).", "numerical_checks": "A sample of 89 pairs was searched again, about twice as widely. Atoms with open d shells are the hardest to search, and there is one such atom in 39 of those pairs, and two in 14. Of the sample's 1845 distances, the second search was over 0.05 eV lower at 5 (at worst by 0.08 eV, for Mg–La at 2.2 Å, or 4% of its energy of 2.11 eV), and the first at 4 (at worst by 0.12 eV, for Br–Zr at 2 Å, or 7.1% of its energy of -1.67 eV). At 24 test geometries of 12 pairs, a much finer grid, exact integrals on the same density, and dropping fewer nearly dependent functions each moved r²SCAN's repulsion by at most 0.004 eV, and at most 0.7%.", "lab_check": "This sort of pair hasn't been checked against measurements, which we have only for pairs of noble gases. Pairs of noble gases missed our check against 26 curves of 14 pairs, which were fitted to the scattering of fast beams between 1954 and 1974, and mostly come from one review (Leonas, Sov. Phys. Usp. 15, 266 (1973)). At the middles of those curves, from 0.4 to 78 eV, r²SCAN's closest approach is off by a mean 5.4% (the mark was 5%, the signed mean is +3.7% and the worst 13%), CCSD(T)'s by 5.4% and the ZBL formula's by 9.7%. In its changes between pairs, of a mean 0.61 Å, r²SCAN is off by 21% (the mark was a third), with the right sign in 219 of the 222 over 0.1 Å.", "free_atoms_in_r²SCAN": {"He": {"spin": 0, "highest_filled_level_eV": -16.54}, "F": {"spin": 1, "highest_filled_level_eV": -10.77}}, "energies_eV": [{"distance_Å": 0.05, "r²SCAN": 3830.4, "LDA": 3831.3, "PBE0": 3830.6, "ωB97M-V": 3830.6, "Hartree–Fock": 3831.4, "MP2": 3830.4, "CCSD(T)": 3830.8, "ZBL": 3770.3, "Kr–C": 3961.3, "Molière": 3777.1}, {"distance_Å": 0.07, "r²SCAN": 2469.2, "LDA": 2469.2, "PBE0": 2469.5, "ωB97M-V": 2469.7, "Hartree–Fock": 2470.4, "MP2": 2469.3, "CCSD(T)": 2469.7, "ZBL": 2412.1, "Kr–C": 2564.4, "Molière": 2438.9}, {"distance_Å": 0.1, "r²SCAN": 1501.7, "LDA": 1500.9, "PBE0": 1502.0, "ωB97M-V": 1502.4, "Hartree–Fock": 1503.1, "MP2": 1502.0, "CCSD(T)": 1502.4, "ZBL": 1450.1, "Kr–C": 1562.5, "Molière": 1487.4}, {"distance_Å": 0.125, "r²SCAN": 1073.4, "LDA": 1072.4, "PBE0": 1073.7, "ωB97M-V": 1074.3, "Hartree–Fock": 1074.9, "MP2": 1073.8, "CCSD(T)": 1074.2, "ZBL": 1031.4, "Kr–C": 1121.7, "Molière": 1069.8}, {"distance_Å": 0.15, "r²SCAN": 798.6, "LDA": 797.5, "PBE0": 798.8, "ωB97M-V": 799.4, "Hartree–Fock": 799.9, "MP2": 799.0, "CCSD(T)": 799.4, "ZBL": 769.0, "Kr–C": 843.7, "Molière": 806.0}, {"distance_Å": 0.2, "r²SCAN": 473.2, "LDA": 472.2, "PBE0": 473.3, "ωB97M-V": 473.8, "Hartree–Fock": 474.0, "MP2": 473.4, "CCSD(T)": 473.7, "ZBL": 468.4, "Kr–C": 523.3, "Molière": 501.1}, {"distance_Å": 0.25, "r²SCAN": 295.8, "LDA": 294.9, "PBE0": 295.8, "ωB97M-V": 296.2, "Hartree–Fock": 296.3, "MP2": 295.8, "CCSD(T)": 296.1, "ZBL": 308.5, "Kr–C": 351.8, "Molière": 337.7}, {"distance_Å": 0.3, "r²SCAN": 191.5, "LDA": 190.6, "PBE0": 191.5, "ωB97M-V": 191.8, "Hartree–Fock": 191.8, "MP2": 191.4, "CCSD(T)": 191.7, "ZBL": 213.9, "Kr–C": 249.5, "Molière": 240.4}, {"distance_Å": 0.35, "r²SCAN": 127.5, "LDA": 126.6, "PBE0": 127.4, "ωB97M-V": 127.7, "Hartree–Fock": 127.7, "MP2": 127.3, "CCSD(T)": 127.6, "ZBL": 153.8, "Kr–C": 183.7, "Molière": 178.3}, {"distance_Å": 0.4, "r²SCAN": 87.05, "LDA": 85.99, "PBE0": 86.87, "ωB97M-V": 87.16, "Hartree–Fock": 87.16, "MP2": 86.81, "CCSD(T)": 87.07, "ZBL": 113.7, "Kr–C": 139.1, "Molière": 136.5}, {"distance_Å": 0.45, "r²SCAN": 60.91, "LDA": 59.74, "PBE0": 60.68, "ωB97M-V": 60.99, "Hartree–Fock": 61.05, "MP2": 60.66, "CCSD(T)": 60.91, "ZBL": 86.04, "Kr–C": 107.6, "Molière": 107.1}, {"distance_Å": 0.5, "r²SCAN": 43.8, "LDA": 42.52, "PBE0": 43.53, "ωB97M-V": 43.85, "Hartree–Fock": 44.0, "MP2": 43.55, "CCSD(T)": 43.79, "ZBL": 66.3, "Kr–C": 84.7, "Molière": 85.74}, {"distance_Å": 0.6, "r²SCAN": 24.94, "LDA": 23.49, "PBE0": 24.66, "ωB97M-V": 24.96, "Hartree–Fock": 25.4, "MP2": 24.78, "CCSD(T)": 24.99, "ZBL": 41.2, "Kr–C": 54.65, "Molière": 57.57}, {"distance_Å": 0.7, "r²SCAN": 16.22, "LDA": 14.68, "PBE0": 16.04, "ωB97M-V": 16.29, "Hartree–Fock": 17.25, "MP2": 16.34, "CCSD(T)": 16.51, "ZBL": 26.84, "Kr–C": 36.74, "Molière": 40.43}, {"distance_Å": 0.8, "r²SCAN": 11.27, "LDA": 9.782, "PBE0": 11.21, "ωB97M-V": 11.42, "Hartree–Fock": 12.96, "MP2": 11.59, "CCSD(T)": 11.79, "ZBL": 18.13, "Kr–C": 25.49, "Molière": 29.29}, {"distance_Å": 0.9, "r²SCAN": 7.682, "LDA": 6.367, "PBE0": 7.657, "ωB97M-V": 7.861, "Hartree–Fock": 9.255, "MP2": 7.997, "CCSD(T)": 8.135, "ZBL": 12.61, "Kr–C": 18.15, "Molière": 21.7}, {"distance_Å": 1.0, "r²SCAN": 5.073, "LDA": 3.943, "PBE0": 5.063, "ωB97M-V": 5.239, "Hartree–Fock": 6.389, "MP2": 5.388, "CCSD(T)": 5.453, "ZBL": 8.973, "Kr–C": 13.19, "Molière": 16.34}, {"distance_Å": 1.1, "r²SCAN": 3.302, "LDA": 2.331, "PBE0": 3.303, "ωB97M-V": 3.442, "Hartree–Fock": 4.376, "MP2": 3.626, "CCSD(T)": 3.634, "ZBL": 6.506, "Kr–C": 9.767, "Molière": 12.46}, {"distance_Å": 1.2, "r²SCAN": 2.136, "LDA": 1.311, "PBE0": 2.145, "ωB97M-V": 2.25, "Hartree–Fock": 2.977, "MP2": 2.442, "CCSD(T)": 2.42, "ZBL": 4.791, "Kr–C": 7.341, "Molière": 9.592}, {"distance_Å": 1.3, "r²SCAN": 1.375, "LDA": 0.688, "PBE0": 1.39, "ωB97M-V": 1.464, "Hartree–Fock": 2.008, "MP2": 1.637, "CCSD(T)": 1.606, "ZBL": 3.575, "Kr–C": 5.59, "Molière": 7.443}, {"distance_Å": 1.4, "r²SCAN": 0.881, "LDA": 0.319, "PBE0": 0.897, "ωB97M-V": 0.948, "Hartree–Fock": 1.343, "MP2": 1.087, "CCSD(T)": 1.059, "ZBL": 2.698, "Kr–C": 4.305, "Molière": 5.813}, {"distance_Å": 1.5, "r²SCAN": 0.561, "LDA": 0.11, "PBE0": 0.576, "ωB97M-V": 0.607, "Hartree–Fock": 0.891, "MP2": 0.713, "CCSD(T)": 0.692, "ZBL": 2.057, "Kr–C": 3.347, "Molière": 4.564}, {"distance_Å": 1.6, "r²SCAN": 0.354, "LDA": -0.002, "PBE0": 0.367, "ωB97M-V": 0.384, "Hartree–Fock": 0.587, "MP2": 0.462, "CCSD(T)": 0.447, "ZBL": 1.583, "Kr–C": 2.625, "Molière": 3.601}, {"distance_Å": 1.8, "r²SCAN": 0.135, "LDA": -0.079, "PBE0": 0.143, "ωB97M-V": 0.146, "Hartree–Fock": 0.25, "MP2": 0.186, "CCSD(T)": 0.178, "ZBL": 0.96, "Kr–C": 1.647, "Molière": 2.267}, {"distance_Å": 2.0, "r²SCAN": 0.048, "LDA": -0.077, "PBE0": 0.05, "ωB97M-V": 0.049, "Hartree–Fock": 0.104, "MP2": 0.07, "CCSD(T)": 0.065, "ZBL": 0.599, "Kr–C": 1.056, "Molière": 1.445}, {"distance_Å": 2.2, "r²SCAN": 0.015, "LDA": -0.058, "PBE0": 0.013, "ωB97M-V": 0.013, "Hartree–Fock": 0.043, "MP2": 0.023, "CCSD(T)": 0.02, "ZBL": 0.384, "Kr–C": 0.689, "Molière": 0.931}], "closest_approach": {"about": "The turning point of a head-on collision with that energy in the centre-of-mass frame, by interpolating each method's energies.", "values": [{"energy_eV": 1, "distance_Å": {"r²SCAN": 1.372, "LDA": 1.244, "PBE0": 1.375, "ωB97M-V": 1.388, "Hartree–Fock": 1.472, "MP2": 1.42, "CCSD(T)": 1.414, "ZBL": 1.783, "Kr–C": 2.025, "Molière": 2.167}, "formulas'_errors_in_%_of_r²SCAN's_distance": {"ZBL": 30.0, "Kr–C": 47.6, "Molière": 58.0}, "of_the_methods_but_Hartree–Fock": {"spread_in_%_of_r²SCAN's_distance": 12.9, "against_ZBL": "all stop the atoms closer together"}}, {"energy_eV": 3, "distance_Å": {"r²SCAN": 1.122, "LDA": 1.053, "PBE0": 1.122, "ωB97M-V": 1.132, "Hartree–Fock": 1.198, "MP2": 1.148, "CCSD(T)": 1.147, "ZBL": 1.362, "Kr–C": 1.545, "Molière": 1.678}, "formulas'_errors_in_%_of_r²SCAN's_distance": {"ZBL": 21.4, "Kr–C": 37.7, "Molière": 49.6}, "of_the_methods_but_Hartree–Fock": {"spread_in_%_of_r²SCAN's_distance": 8.5, "against_ZBL": "all stop the atoms closer together"}}, {"energy_eV": 10, "distance_Å": {"r²SCAN": 0.832, "LDA": 0.795, "PBE0": 0.831, "ωB97M-V": 0.836, "Hartree–Fock": 0.878, "MP2": 0.841, "CCSD(T)": 0.845, "ZBL": 0.968, "Kr–C": 1.092, "Molière": 1.184}, "formulas'_errors_in_%_of_r²SCAN's_distance": {"ZBL": 16.3, "Kr–C": 31.3, "Molière": 42.3}, "of_the_methods_but_Hartree–Fock": {"spread_in_%_of_r²SCAN's_distance": 6.1, "against_ZBL": "all stop the atoms closer together"}}, {"energy_eV": 30, "distance_Å": {"r²SCAN": 0.564, "LDA": 0.556, "PBE0": 0.563, "ωB97M-V": 0.564, "Hartree–Fock": 0.566, "MP2": 0.563, "CCSD(T)": 0.564, "ZBL": 0.673, "Kr–C": 0.754, "Molière": 0.792}, "formulas'_errors_in_%_of_r²SCAN's_distance": {"ZBL": 19.3, "Kr–C": 33.7, "Molière": 40.4}, "of_the_methods_but_Hartree–Fock": {"spread_in_%_of_r²SCAN's_distance": 1.5, "against_ZBL": "all stop the atoms closer together"}}, {"energy_eV": 100, "distance_Å": {"r²SCAN": 0.3814, "LDA": 0.3801, "PBE0": 0.3812, "ωB97M-V": 0.3816, "Hartree–Fock": 0.3816, "MP2": 0.3811, "CCSD(T)": 0.3815, "ZBL": 0.4226, "Kr–C": 0.465, "Molière": 0.465}, "formulas'_errors_in_%_of_r²SCAN's_distance": {"ZBL": 10.8, "Kr–C": 21.9, "Molière": 21.9}, "of_the_methods_but_Hartree–Fock": {"spread_in_%_of_r²SCAN's_distance": 0.4, "against_ZBL": "all stop the atoms closer together"}}, {"energy_eV": 300, "distance_Å": {"r²SCAN": 0.2484, "LDA": 0.2481, "PBE0": 0.2484, "ωB97M-V": 0.2486, "Hartree–Fock": 0.2486, "MP2": 0.2484, "CCSD(T)": 0.2485, "ZBL": 0.2536, "Kr–C": 0.2724, "Molière": 0.2666}, "formulas'_errors_in_%_of_r²SCAN's_distance": {"ZBL": 2.1, "Kr–C": 9.6, "Molière": 7.3}, "of_the_methods_but_Hartree–Fock": {"spread_in_%_of_r²SCAN's_distance": 0.2, "against_ZBL": "all stop the atoms closer together"}}, {"energy_eV": 1000, "distance_Å": {"r²SCAN": 0.1308, "LDA": 0.1307, "PBE0": 0.1308, "ωB97M-V": 0.1308, "Hartree–Fock": 0.1309, "MP2": 0.1308, "CCSD(T)": 0.1308, "ZBL": 0.1275, "Kr–C": 0.1347, "Molière": 0.1306}, "formulas'_errors_in_%_of_r²SCAN's_distance": {"ZBL": -2.5, "Kr–C": 3.0, "Molière": -0.1}, "of_the_methods_but_Hartree–Fock": {"spread_in_%_of_r²SCAN's_distance": 0.1, "against_ZBL": "all stop the atoms farther apart"}}, {"energy_eV": 3000, "distance_Å": {"r²SCAN": 0.0605, "LDA": 0.0605, "PBE0": 0.0605, "ωB97M-V": 0.0605, "Hartree–Fock": 0.0605, "MP2": 0.0605, "CCSD(T)": 0.0605, "ZBL": 0.0596, "Kr–C": 0.0622, "Molière": 0.0598}, "formulas'_errors_in_%_of_r²SCAN's_distance": {"ZBL": -1.5, "Kr–C": 2.8, "Molière": -1.0}, "of_the_methods_but_Hartree–Fock": {"spread_in_%_of_r²SCAN's_distance": 0.0, "against_ZBL": "all stop the atoms farther apart"}}]}, "momentum_transfer_cross_section": {"about": "The classical scattering integral of 1 − cos θ over the impact area, at that energy in the centre-of-mass frame, by our own quadrature. A calculated curve counts only where it's positive, so the pair's attraction is left out. The nuclear stopping is the energy that the moving atom loses to one at rest, integrated over the impact area, and so is that area times half its loss in a head-on collision. It's for the elements' mean masses, and leaves out electronic stopping.", "values": [{"energy_eV": 100, "area_Å²": {"r²SCAN": 0.595, "LDA": 0.587, "PBE0": 0.593, "ωB97M-V": 0.595, "Hartree–Fock": 0.597, "MP2": 0.593, "CCSD(T)": 0.595, "ZBL": 0.784, "Kr–C": 0.968, "Molière": 1.01}, "formulas'_errors_in_%_of_r²SCAN's_area": {"ZBL": 31.8, "Kr–C": 62.8, "Molière": 70.6}, "nuclear_stopping": {"He on F": {"energy_in_the_laboratory_eV": 121, "eV_Å²": {"r²SCAN": 20.7, "ZBL": 27.3}}, "F on He": {"energy_in_the_laboratory_eV": 575, "eV_Å²": {"r²SCAN": 98.2, "ZBL": 130.0}}}}, {"energy_eV": 300, "area_Å²": {"r²SCAN": 0.272, "LDA": 0.271, "PBE0": 0.272, "ωB97M-V": 0.272, "Hartree–Fock": 0.272, "MP2": 0.272, "CCSD(T)": 0.272, "ZBL": 0.309, "Kr–C": 0.366, "Molière": 0.359}, "formulas'_errors_in_%_of_r²SCAN's_area": {"ZBL": 13.6, "Kr–C": 34.6, "Molière": 32.1}, "nuclear_stopping": {"He on F": {"energy_in_the_laboratory_eV": 363, "eV_Å²": {"r²SCAN": 28.4, "ZBL": 32.3}}, "F on He": {"energy_in_the_laboratory_eV": 1724, "eV_Å²": {"r²SCAN": 135.0, "ZBL": 153.0}}}}, {"energy_eV": 1000, "area_Å²": {"r²SCAN": 0.0911, "LDA": 0.091, "PBE0": 0.0911, "ωB97M-V": 0.0912, "Hartree–Fock": 0.0912, "MP2": 0.0911, "CCSD(T)": 0.0911, "ZBL": 0.0905, "Kr–C": 0.103, "Molière": 0.0981}, "formulas'_errors_in_%_of_r²SCAN's_area": {"ZBL": -0.7, "Kr–C": 13.0, "Molière": 7.8}, "nuclear_stopping": {"He on F": {"energy_in_the_laboratory_eV": 1211, "eV_Å²": {"r²SCAN": 31.7, "ZBL": 31.5}}, "F on He": {"energy_in_the_laboratory_eV": 5747, "eV_Å²": {"r²SCAN": 150.0, "ZBL": 149.0}}}}, {"energy_eV": 3000, "area_Å²": {"r²SCAN": 0.0245, "LDA": 0.0245, "PBE0": 0.0245, "ωB97M-V": 0.0245, "Hartree–Fock": 0.0245, "MP2": 0.0245, "CCSD(T)": 0.0245, "ZBL": 0.0236, "Kr–C": 0.0263, "Molière": 0.0246}, "formulas'_errors_in_%_of_r²SCAN's_area": {"ZBL": -3.4, "Kr–C": 7.4, "Molière": 0.7}, "nuclear_stopping": {"He on F": {"energy_in_the_laboratory_eV": 3632, "eV_Å²": {"r²SCAN": 25.5, "ZBL": 24.7}}, "F on He": {"energy_in_the_laboratory_eV": 17240, "eV_Å²": {"r²SCAN": 121.0, "ZBL": 117.0}}}}]}, "electronic_states": {"about": "In r²SCAN. The screening is the energy as a share of the bare nuclei's repulsion. The spin is the excess of electrons with one spin over those with the other, or 2S. Where S² is well over S(S + 1), the determinant mixes several spin states, and its spin needn't be the true ground state's. Other methods' spins are given where their lowest configuration's differs. A dipole is positive if the second atom's end is. The next configuration's energy is over the lowest's, and is given only where one that was run lies within 1 eV. It has to differ in its numbers of σ, π, δ or φ electrons, or of doubly filled orbitals.", "values": [{"distance_Å": 0.05, "screening": 0.739, "electrons": "7 σ, 4 π", "spin": 1, "S²": 0.75, "highest_filled_level_eV": -2.99, "dipole_D": 0.33, "starts_tried": 5}, {"distance_Å": 0.07, "screening": 0.667, "electrons": "7 σ, 4 π", "spin": 1, "S²": 0.75, "highest_filled_level_eV": -2.93, "dipole_D": 0.74, "starts_tried": 6}, {"distance_Å": 0.1, "screening": 0.579, "electrons": "7 σ, 4 π", "spin": 1, "S²": 0.75, "highest_filled_level_eV": -2.87, "dipole_D": 1.64, "starts_tried": 6}, {"distance_Å": 0.125, "screening": 0.518, "electrons": "7 σ, 4 π", "spin": 1, "S²": 0.75, "highest_filled_level_eV": -2.83, "dipole_D": 2.41, "starts_tried": 6}, {"distance_Å": 0.15, "screening": 0.462, "electrons": "7 σ, 4 π", "spin": 1, "S²": 0.75, "highest_filled_level_eV": -2.81, "dipole_D": 2.99, "starts_tried": 6}, {"distance_Å": 0.2, "screening": 0.365, "electrons": "7 σ, 4 π", "spin": 1, "S²": 0.75, "highest_filled_level_eV": -2.84, "dipole_D": 3.46, "starts_tried": 6}, {"distance_Å": 0.25, "screening": 0.285, "electrons": "7 σ, 4 π", "spin": 1, "S²": 0.75, "highest_filled_level_eV": -2.92, "dipole_D": 3.47, "starts_tried": 6}, {"distance_Å": 0.3, "screening": 0.222, "electrons": "7 σ, 4 π", "spin": 1, "S²": 0.75, "highest_filled_level_eV": -2.99, "dipole_D": 3.37, "starts_tried": 6}, {"distance_Å": 0.35, "screening": 0.172, "electrons": "7 σ, 4 π", "spin": 1, "S²": 0.75, "highest_filled_level_eV": -3.06, "dipole_D": 3.26, "starts_tried": 6}, {"distance_Å": 0.4, "screening": 0.134, "electrons": "7 σ, 4 π", "spin": 1, "S²": 0.75, "highest_filled_level_eV": -3.11, "dipole_D": 3.16, "starts_tried": 6}, {"distance_Å": 0.45, "screening": 0.106, "electrons": "7 σ, 4 π", "spin": 1, "S²": 0.75, "highest_filled_level_eV": -3.14, "dipole_D": 3.08, "starts_tried": 6}, {"distance_Å": 0.5, "screening": 0.0845, "electrons": "7 σ, 4 π", "spin": 1, "S²": 0.75, "highest_filled_level_eV": -3.17, "dipole_D": 3.0, "starts_tried": 6}, {"distance_Å": 0.6, "screening": 0.0577, "electrons": "7 σ, 4 π", "spin": 1, "S²": 0.75, "highest_filled_level_eV": -3.23, "dipole_D": 2.83, "starts_tried": 6}, {"distance_Å": 0.7, "screening": 0.0438, "electrons": "7 σ, 4 π", "spin": 1, "S²": 0.75, "highest_filled_level_eV": -3.33, "dipole_D": 2.31, "starts_tried": 6}, {"distance_Å": 0.8, "screening": 0.0348, "electrons": "7 σ, 4 π", "spin": 1, "S²": 0.75, "highest_filled_level_eV": -3.75, "dipole_D": 1.05, "starts_tried": 6}, {"distance_Å": 0.9, "screening": 0.0267, "electrons": "7 σ, 4 π", "spin": 1, "S²": 0.75, "highest_filled_level_eV": -4.93, "dipole_D": -0.18, "starts_tried": 5}, {"distance_Å": 1.0, "screening": 0.0196, "electrons": "7 σ, 4 π", "spin": 1, "S²": 0.75, "highest_filled_level_eV": -6.62, "dipole_D": -0.69, "starts_tried": 5}, {"distance_Å": 1.1, "screening": 0.014, "electrons": "7 σ, 4 π", "spin": 1, "S²": 0.75, "highest_filled_level_eV": -8.26, "dipole_D": -0.8, "starts_tried": 5}, {"distance_Å": 1.2, "screening": 0.00989, "electrons": "7 σ, 4 π", "spin": 1, "S²": 0.75, "highest_filled_level_eV": -9.63, "dipole_D": -0.76, "starts_tried": 5}, {"distance_Å": 1.3, "screening": 0.0069, "electrons": "7 σ, 4 π", "spin": 1, "S²": 0.75, "highest_filled_level_eV": -10.33, "dipole_D": -0.65, "starts_tried": 5}, {"distance_Å": 1.4, "screening": 0.00476, "electrons": "7 σ, 4 π", "spin": 1, "S²": 0.75, "highest_filled_level_eV": -10.38, "dipole_D": -0.53, "starts_tried": 6}, {"distance_Å": 1.5, "screening": 0.00325, "electrons": "7 σ, 4 π", "spin": 1, "S²": 0.75, "highest_filled_level_eV": -10.45, "dipole_D": -0.42, "starts_tried": 6}, {"distance_Å": 1.6, "screening": 0.00218, "electrons": "7 σ, 4 π", "spin": 1, "S²": 0.75, "highest_filled_level_eV": -10.52, "dipole_D": -0.33, "next_configuration_eV": 0.77, "starts_tried": 6}, {"distance_Å": 1.8, "screening": 0.000939, "electrons": "7 σ, 4 π", "spin": 1, "S²": 0.75, "highest_filled_level_eV": -10.63, "dipole_D": -0.19, "next_configuration_eV": 0.36, "starts_tried": 6}, {"distance_Å": 2.0, "screening": 0.000369, "electrons": "7 σ, 4 π", "spin": 1, "S²": 0.75, "highest_filled_level_eV": -10.69, "dipole_D": -0.11, "next_configuration_eV": 0.17, "starts_tried": 6}, {"distance_Å": 2.2, "screening": 0.000125, "electrons": "7 σ, 4 π", "spin": 1, "S²": 0.75, "highest_filled_level_eV": -10.73, "dipole_D": -0.06, "next_configuration_eV": 0.08, "starts_tried": 6}]}, "convergence_with_the_basis": [{"distance_Å": 0.07, "r²SCAN_eV": {"double_zeta": 2470.6, "triple_zeta": 2469.2, "quadruple_zeta": 2469.1}, "triple_over_quadruple_in_%": 0.0}, {"distance_Å": 0.25, "r²SCAN_eV": {"double_zeta": 297.8, "triple_zeta": 295.8, "quadruple_zeta": 295.4}, "triple_over_quadruple_in_%": 0.1}, {"distance_Å": 0.6, "r²SCAN_eV": {"double_zeta": 25.49, "triple_zeta": 24.94, "quadruple_zeta": 24.89}, "triple_over_quadruple_in_%": 0.2}, {"distance_Å": 1.1, "r²SCAN_eV": {"double_zeta": 3.325, "triple_zeta": 3.302, "quadruple_zeta": 3.299}, "triple_over_quadruple_in_%": 0.1}], "against_VASP": {"about": "How close VASP's PAW files can come. These are other runs than those above: r²SCAN without spin and with Fermi smearing of 0.3 eV, for the pair and its atoms, so that both codes treat spin and occupations alike. The values are free energies. VASP had its PBE-made files, a cubic box of 11 Å and the stated cutoff. Its error is against PySCF with all electrons, and includes those of its frozen cores, its overlapping spheres, its cutoff and its box, and that of PySCF's basis. The box's reached 3.5% in tests with Cs, at 3 eV. VASP's error is given as a percentage only where the all-electron repulsion is over 3 eV. A null is a run that didn't converge or finish, as VASP's may not where its spheres overlap far.", "values": [{"distance_Å": 0.3, "all_electrons_eV": 191.0, "VASP_eV": {"He and F at 400 eV": 240.4, "He_GW and F_h_GW at 900 eV": 203.1}, "error_in_%": {"He and F at 400 eV": 25.8, "He_GW and F_h_GW at 900 eV": 6.3}}, {"distance_Å": 0.35, "all_electrons_eV": 127.0, "VASP_eV": {"He and F at 400 eV": 164.9, "He_GW and F_h_GW at 900 eV": 134.5}, "error_in_%": {"He and F at 400 eV": 29.9, "He_GW and F_h_GW at 900 eV": 5.9}}, {"distance_Å": 0.4, "all_electrons_eV": 86.55, "VASP_eV": {"He and F at 400 eV": 114.3, "He_GW and F_h_GW at 900 eV": 92.03}, "error_in_%": {"He and F at 400 eV": 32.1, "He_GW and F_h_GW at 900 eV": 6.3}}, {"distance_Å": 0.45, "all_electrons_eV": 60.42, "VASP_eV": {"He and F at 400 eV": 79.9, "He_GW and F_h_GW at 900 eV": 64.48}, "error_in_%": {"He and F at 400 eV": 32.2, "He_GW and F_h_GW at 900 eV": 6.7}}, {"distance_Å": 0.5, "all_electrons_eV": 43.31, "VASP_eV": {"He and F at 400 eV": 56.48, "He_GW and F_h_GW at 900 eV": 46.04}, "error_in_%": {"He and F at 400 eV": 30.4, "He_GW and F_h_GW at 900 eV": 6.3}}, {"distance_Å": 0.6, "all_electrons_eV": 24.48, "VASP_eV": {"He and F at 400 eV": 29.88, "He_GW and F_h_GW at 900 eV": 25.3}, "error_in_%": {"He and F at 400 eV": 22.1, "He_GW and F_h_GW at 900 eV": 3.4}}, {"distance_Å": 0.7, "all_electrons_eV": 15.83, "VASP_eV": {"He and F at 400 eV": 17.77, "He_GW and F_h_GW at 900 eV": 15.96}, "error_in_%": {"He and F at 400 eV": 12.3, "He_GW and F_h_GW at 900 eV": 0.8}}, {"distance_Å": 0.8, "all_electrons_eV": 11.01, "VASP_eV": {"He and F at 400 eV": 11.67, "He_GW and F_h_GW at 900 eV": 11.02}, "error_in_%": {"He and F at 400 eV": 6.0, "He_GW and F_h_GW at 900 eV": 0.1}}, {"distance_Å": 0.9, "all_electrons_eV": 7.592, "VASP_eV": {"He and F at 400 eV": 7.866, "He_GW and F_h_GW at 900 eV": 7.619}, "error_in_%": {"He and F at 400 eV": 3.6, "He_GW and F_h_GW at 900 eV": 0.3}}, {"distance_Å": 1.0, "all_electrons_eV": 5.104, "VASP_eV": {"He and F at 400 eV": 5.238, "He_GW and F_h_GW at 900 eV": 5.138}, "error_in_%": {"He and F at 400 eV": 2.6, "He_GW and F_h_GW at 900 eV": 0.7}}, {"distance_Å": 1.1, "all_electrons_eV": 3.409, "VASP_eV": {"He and F at 400 eV": 3.47, "He_GW and F_h_GW at 900 eV": 3.438}, "error_in_%": {"He and F at 400 eV": 1.8, "He_GW and F_h_GW at 900 eV": 0.9}}, {"distance_Å": 1.2, "all_electrons_eV": 2.31, "VASP_eV": {"He and F at 400 eV": 2.329, "He_GW and F_h_GW at 900 eV": 2.33}}, {"distance_Å": 1.3, "all_electrons_eV": 1.617, "VASP_eV": {"He and F at 400 eV": 1.618, "He_GW and F_h_GW at 900 eV": 1.63}}, {"distance_Å": 1.4, "all_electrons_eV": 1.173, "VASP_eV": {"He and F at 400 eV": 1.17, "He_GW and F_h_GW at 900 eV": 1.18}}]}, "run_times": ["a free atom's levels in PySCF, in r²SCAN and then Hartree–Fock, to choose its frozen core, 2 runs (1 atoms): 2 to 3 s each on 16 vCPUs (AMD EPYC).", "all-electron runs of a free atom in PySCF: a search of its configurations in r²SCAN, and then LDA, PBE0, ωB97M-V, Hartree–Fock, MP2 and CCSD(T), 2 runs (1 atoms): 5 to 6 s each on 16 vCPUs (AMD EPYC).", "all-electron runs of the pair at each distance in PySCF: a search of its configurations in r²SCAN, and then LDA, PBE0, ωB97M-V, Hartree–Fock, MP2 and CCSD(T) (2 atoms): 99 s on 16 vCPUs (AMD EPYC).", "a search of the pair's configurations, in all-electron Hartree–Fock in PySCF (2 atoms): 15 s on 16 vCPUs (AMD EPYC).", "all-electron r²SCAN single points without spin in PySCF, of the pair and its atoms (2 atoms): 12 s on 16 vCPUs (AMD EPYC)."]}